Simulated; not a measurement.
{"material": "Nb(110) on SrF₂(111) (fluorite structure)", "family": "metal films on oxides and halides", "design": {"metal": "Nb(110)", "substrate": "SrF2(111)"}, "interface": "Nb(110) on SrF₂(111) (fluorite structure)", "metal_structure": "bcc", "model": "A clean film on a clean face, at 0 K. It is strained to a common cell with at least six of its atoms to a layer, and never to a smaller one or a multiple of that, even where the two lattices match, so it usually meets the face at many different sites. The work of adhesion is the work to part them, or twice the metal's surface energy if that is less. The contact angle follows from it by the Young–Dupré equation.", "method": "r²SCAN+rVV10 with PAW at 450 eV, in the DFT code. The learned potential PET-MAD searched for the face's reconstruction and the film's placing, and DFT relaxed the lowest that it found, with the ceramic's lower half held and the film's outer layers rigid. There is no dipole correction. Each material's crystal and surface energy, and an insulator's band edges, were calculated once beforehand, and aren't among this design's timed runs.", "check_against_measurements": {"summary": "The work of adhesion was compared with published wetting, mostly read at second hand (Harding 1970, Ogino 1973, Li 1992, Gladkikh 2015, and others). Nearly all is of liquid drops, whose works were divided by 0.78, the median ratio of the liquids' measured tensions to the calculated surface energies. On 46 pairs, changes were 0.73 J/m² off, against 0.84 for predicting none, but changes of substrate alone were no better than predicting none, and Fe, Co and Ni on silica came out about 1 J/m² too low. So the least change is supported only for a change of metal. A single contact angle, fitted to all pairs, does better, at 0.60. Pairs that reacted in the laboratory were left out, though some are allowed here, such as Ti on MgO. The angle was not scored, and the height and the barrier are unchecked. Three pairs that were found later, on Y₂O₃ and BaTiO₃, were missed by 0.4 to 0.6 J/m², and leave those figures nearly as they are. Only 16 of the listed crystals were compared, so the rest are unchecked, as are films of Sb, Bi and compounds.", "properties": {"work of adhesion": {"bar": "missed, with an error in a change of 0.73 J/m² where at most 0.45 was allowed, and 73% of signs right where 80% were needed", "least_change_taken_as_resolved": "0.8 J/m²"}}, "failed": {"a work of adhesion's change between two substrates": "an error in a change of 0.68 J/m², against a bar of 0.45 and 0.60 for predicting no change"}}, "work_of_adhesion_J_per_m2": 0.61, "work_to_part_J_per_m2": 0.61, "work_to_part_before_sides_relax_J_per_m2": 0.92, "work_to_part_by_PET_MAD_J_per_m2": 0.44, "given_back_as_sides_relax_J_per_m2": {"film": 0.18, "ceramic": 0.13}, "contact_angle_degrees": 139, "metal_surface_energy_J_per_m2": 2.48, "ceramic_surface_energy_mean_of_both_faces_J_per_m2": 0.53, "first_layer_above_highest_ceramic_atom_angstrom": 2.37, "first_layer_to_nearest_ceramic_atom": {"Nb–F": {"least_angstrom": 2.24, "mean_angstrom": 2.91, "film_atoms": 15, "film_atoms_near_the_least": 6, "near_means_within_angstrom": 0.35}, "Nb–Sr": {"least_angstrom": 3.48, "mean_angstrom": 3.71, "film_atoms": 15, "film_atoms_near_the_least": 13, "near_means_within_angstrom": 0.35}}, "in_the_top_angstrom_of_a_cell_of_the_bare_face": "1 F and 1 Sr", "area_angstrom2": 115.1, "film_principal_strains": [0.0097, -0.0107], "angle_as_laid_between_film_shortest_in_plane_bond_and_face_shortest_repeat_degrees": 19.1, "k_mesh": [3, 2, 1], "electron_barrier_with_HSE06_edges_eV": 2.5, "ceramic_HSE06_gap_on_its_mesh_eV": 9.11, "barrier_range_over_the_middle_atoms_eV": 0.33, "barrier_definition": "The bulk's HSE06 conduction edge, lined up on the electrostatic potential at the slab's middle atoms, less the slab's r²SCAN+rVV10 Fermi level. The range is the span of those atoms' line-ups. That span is between single sites of a thin, relaxed slab, and isn't the mean's error. In 173 test designs the innermost atoms alone moved the mean by at most about 0.25 eV.", "bulk_HSE06_and_r2SCAN_edges_seconds_on_16_CPUs": 8, "structure_relaxed_by_PET_MAD": {"cell_angstrom": [[8.151, 0.0, 0.0], [0.0, 14.117, 0.0], [0.0, 0.0, 28.941]], "elements": ["F", "F", "F", "F", "F", "F", "F", "F", "Sr", "Sr", "Sr", "Sr", "Sr", "Sr", "Sr", "Sr", "F", "F", "F", "F", "F", "F", "F", "F", "F", "F", "F", "F", "F", "F", "F", "F", "Sr", "Sr", "Sr", "Sr", "Sr", "Sr", "Sr", "Sr", "F", "F", "F", "F", "F", "F", "F", "F", "F", "F", "F", "F", "F", "F", "F", "F", "Sr", "Sr", "Sr", "Sr", "Sr", "Sr", "Sr", "Sr", "F", "F", "F", "F", "F", "F", "F", "F", "Nb", "Nb", "Nb", "Nb", "Nb", "Nb", "Nb", "Nb", "Nb", "Nb", "Nb", "Nb", "Nb", "Nb", "Nb", "Nb", "Nb", "Nb", "Nb", "Nb", "Nb", "Nb", "Nb", "Nb", "Nb", "Nb", "Nb", "Nb", "Nb", "Nb", "Nb", "Nb", "Nb", "Nb", "Nb", "Nb", "Nb", "Nb", "Nb", "Nb", "Nb", "Nb", "Nb", "Nb", "Nb", "Nb", "Nb", "Nb", "Nb", "Nb", "Nb", "Nb", "Nb", "Nb", "Nb", "Nb", "Nb", "Nb", "Nb", "Nb"], "positions_angstrom": [[4.082, 9.411, 5.5], [6.12, 12.94, 5.5], [4.082, 2.352, 5.5], [6.12, 5.882, 5.5], [0.007, 9.411, 5.5], [2.044, 12.94, 5.5], [0.007, 2.352, 5.5], [2.044, 5.882, 5.5], [2.042, 8.235, 6.324], [4.08, 11.764, 6.324], [2.042, 1.176, 6.324], [4.08, 4.706, 6.324], [6.117, 8.235, 6.324], [0.004, 11.764, 6.324], [6.117, 1.176, 6.324], [0.004, 4.706, 6.324], [0.005, 7.059, 7.172], [2.043, 10.589, 7.172], [0.005, 0.001, 7.172], [2.043, 3.53, 7.172], [4.081, 7.059, 7.172], [6.118, 10.589, 7.172], [4.081, 0.001, 7.172], [6.118, 3.53, 7.172], [2.039, 8.234, 8.812], [4.077, 11.764, 8.812], [2.039, 1.176, 8.812], [4.077, 4.705, 8.812], [6.114, 8.234, 8.812], [0.002, 11.764, 8.812], [6.114, 1.176, 8.812], [0.002, 4.705, 8.812], [0.0, 7.059, 9.662], [2.038, 10.588, 9.662], [0.0, 0.0, 9.662], [2.038, 3.529, 9.662], [4.075, 7.059, 9.662], [6.113, 10.588, 9.662], [4.075, 0.0, 9.662], [6.113, 3.529, 9.662], [4.077, 9.394, 10.63], [6.12, 12.938, 10.548], [4.05, 2.359, 10.568], [6.095, 5.914, 10.536], [0.01, 9.415, 10.519], [2.027, 12.914, 10.556], [0.022, 2.352, 10.598], [2.081, 5.867, 10.648], [0.059, 7.027, 12.204], [2.092, 10.589, 12.252], [0.039, 14.084, 12.228], [2.011, 3.545, 12.374], [4.052, 7.109, 12.385], [6.098, 10.564, 12.231], [4.018, 14.085, 12.183], [6.108, 3.548, 12.176], [4.123, 9.468, 13.134], [6.139, 12.999, 12.981], [4.061, 2.283, 13.015], [6.087, 5.896, 12.961], [8.178, 9.399, 12.926], [2.021, 12.886, 13.009], [8.108, 2.354, 13.073], [2.03, 5.884, 13.168], [2.017, 8.428, 13.987], [4.184, 12.012, 14.027], [1.954, 0.983, 14.007], [4.252, 4.539, 14.003], [6.48, 8.092, 14.092], [-0.223, 11.539, 14.053], [6.096, 1.197, 13.752], [-0.211, 4.796, 14.025], [4.574, 4.293, 16.142], [1.883, 3.265, 16.573], [7.292, 2.331, 16.6], [4.596, 6.991, 16.533], [1.887, 6.068, 16.679], [7.409, 5.028, 16.167], [4.642, 9.842, 16.661], [1.865, 8.748, 16.151], [7.254, 7.953, 16.198], [4.491, 12.504, 16.196], [1.869, 11.693, 16.522], [7.392, 10.89, 16.215], [4.556, 1.263, 16.504], [1.905, 14.689, 16.165], [7.294, 13.584, 16.547], [5.95, 3.253, 18.7], [3.239, 2.292, 18.705], [0.523, 1.36, 18.746], [5.97, 6.059, 18.671], [3.276, 5.123, 18.776], [0.503, 4.184, 18.775], [6.003, 8.89, 18.729], [3.235, 7.938, 18.762], [0.494, 7.017, 18.708], [5.962, 11.704, 18.718], [3.213, 10.754, 18.73], [0.504, 9.815, 18.656], [5.912, 14.501, 18.733], [3.222, 13.581, 18.689], [0.524, 12.649, 18.705], [4.593, 4.176, 21.11], [1.876, 3.234, 21.11], [7.31, 2.293, 21.11], [4.593, 6.999, 21.11], [1.876, 6.058, 21.11], [7.31, 5.117, 21.11], [4.593, 9.822, 21.11], [1.876, 8.881, 21.11], [7.31, 7.94, 21.11], [4.593, 12.646, 21.11], [1.876, 11.705, 21.11], [7.31, 10.764, 21.11], [4.593, 1.352, 21.11], [1.876, 14.528, 21.11], [7.31, 13.587, 21.11], [5.951, 3.234, 23.441], [3.234, 2.293, 23.441], [0.518, 1.352, 23.441], [5.951, 6.058, 23.441], [3.234, 5.117, 23.441], [0.518, 4.176, 23.441], [5.951, 8.881, 23.441], [3.234, 7.94, 23.441], [0.518, 6.999, 23.441], [5.951, 11.705, 23.441], [3.234, 10.764, 23.441], [0.518, 9.822, 23.441], [5.951, 14.528, 23.441], [3.234, 13.587, 23.441], [0.518, 12.646, 23.441]]}, "structure_relaxed_by_DFT": {"cell_angstrom": [[8.151, 0.0, 0.0], [0.0, 14.117, 0.0], [0.0, 0.0, 28.941]], "elements": ["F", "F", "F", "F", "F", "F", "F", "F", "Sr", "Sr", "Sr", "Sr", "Sr", "Sr", "Sr", "Sr", "F", "F", "F", "F", "F", "F", "F", "F", "F", "F", "F", "F", "F", "F", "F", "F", "Sr", "Sr", "Sr", "Sr", "Sr", "Sr", "Sr", "Sr", "F", "F", "F", "F", "F", "F", "F", "F", "F", "F", "F", "F", "F", "F", "F", "F", "Sr", "Sr", "Sr", "Sr", "Sr", "Sr", "Sr", "Sr", "F", "F", "F", "F", "F", "F", "F", "F", "Nb", "Nb", "Nb", "Nb", "Nb", "Nb", "Nb", "Nb", "Nb", "Nb", "Nb", "Nb", "Nb", "Nb", "Nb", "Nb", "Nb", "Nb", "Nb", "Nb", "Nb", "Nb", "Nb", "Nb", "Nb", "Nb", "Nb", "Nb", "Nb", "Nb", "Nb", "Nb", "Nb", "Nb", "Nb", "Nb", "Nb", "Nb", "Nb", "Nb", "Nb", "Nb", "Nb", "Nb", "Nb", "Nb", "Nb", "Nb", "Nb", "Nb", "Nb", "Nb", "Nb", "Nb", "Nb", "Nb", "Nb", "Nb", "Nb", "Nb"], "positions_angstrom": [[4.082, 9.411, 5.5], [6.12, 12.94, 5.5], [4.082, 2.352, 5.5], [6.12, 5.882, 5.5], [0.007, 9.411, 5.5], [2.044, 12.94, 5.5], [0.007, 2.352, 5.5], [2.044, 5.882, 5.5], [2.042, 8.235, 6.324], [4.08, 11.764, 6.324], [2.042, 1.176, 6.324], [4.08, 4.706, 6.324], [6.117, 8.235, 6.324], [0.004, 11.764, 6.324], [6.117, 1.176, 6.324], [0.004, 4.706, 6.324], [0.005, 7.059, 7.172], [2.043, 10.589, 7.172], [0.005, 0.001, 7.172], [2.043, 3.53, 7.172], [4.081, 7.059, 7.172], [6.118, 10.589, 7.172], [4.081, 0.001, 7.172], [6.118, 3.53, 7.172], [2.039, 8.234, 8.812], [4.077, 11.764, 8.812], [2.039, 1.176, 8.812], [4.077, 4.705, 8.812], [6.114, 8.234, 8.812], [0.002, 11.764, 8.812], [6.114, 1.176, 8.812], [0.002, 4.705, 8.812], [0.0, 7.059, 9.662], [2.038, 10.588, 9.662], [0.0, 0.0, 9.662], [2.038, 3.529, 9.662], [4.075, 7.059, 9.662], [6.113, 10.588, 9.662], [4.075, 0.0, 9.662], [6.113, 3.529, 9.662], [4.088, 9.395, 10.559], [6.121, 12.927, 10.504], [4.053, 2.358, 10.509], [6.099, 5.923, 10.48], [0.008, 9.421, 10.492], [2.033, 12.908, 10.481], [0.015, 2.359, 10.525], [2.066, 5.875, 10.566], [0.06, 7.047, 12.144], [2.116, 10.584, 12.178], [0.093, 14.069, 12.136], [2.012, 3.564, 12.252], [4.046, 7.106, 12.269], [6.111, 10.548, 12.172], [3.993, 14.059, 12.115], [6.111, 3.609, 12.1], [4.128, 9.457, 13.102], [6.167, 12.956, 12.973], [4.054, 2.278, 12.97], [6.081, 5.901, 12.922], [8.19, 9.448, 12.938], [2.052, 12.896, 12.985], [8.114, 2.357, 13.025], [2.027, 5.891, 13.11], [1.998, 8.406, 13.92], [4.172, 11.915, 13.966], [1.966, 1.039, 13.959], [4.226, 4.555, 13.925], [6.453, 8.09, 13.994], [-0.035, 11.676, 13.943], [6.107, 1.17, 13.308], [-0.206, 4.819, 13.958], [4.587, 4.286, 16.115], [1.859, 3.288, 16.53], [7.245, 2.278, 16.532], [4.602, 7.0, 16.459], [1.858, 6.069, 16.578], [7.336, 5.016, 16.156], [4.582, 9.832, 16.586], [1.808, 8.743, 16.136], [7.226, 7.963, 16.164], [4.474, 12.588, 16.241], [1.83, 11.695, 16.436], [7.327, 10.815, 16.347], [4.54, 1.314, 16.474], [1.908, 14.657, 16.174], [7.298, 13.642, 16.489], [5.918, 3.258, 18.626], [3.209, 2.312, 18.644], [0.501, 1.362, 18.659], [5.945, 6.061, 18.596], [3.246, 5.132, 18.669], [0.473, 4.198, 18.667], [5.969, 8.871, 18.645], [3.216, 7.943, 18.655], [0.478, 7.012, 18.621], [5.934, 11.711, 18.63], [3.189, 10.759, 18.648], [0.481, 9.812, 18.587], [5.896, 14.522, 18.673], [3.194, 13.582, 18.616], [0.506, 12.653, 18.645], [4.57, 4.181, 20.979], [1.854, 3.24, 20.979], [7.287, 2.299, 20.979], [4.57, 7.005, 20.979], [1.854, 6.064, 20.979], [7.287, 5.122, 20.979], [4.57, 9.828, 20.979], [1.854, 8.887, 20.979], [7.287, 7.946, 20.979], [4.57, 12.652, 20.979], [1.854, 11.711, 20.979], [7.287, 10.769, 20.979], [4.57, 1.358, 20.979], [1.854, 14.534, 20.979], [7.287, 13.593, 20.979], [5.929, 3.24, 23.309], [3.212, 2.299, 23.309], [0.495, 1.358, 23.309], [5.929, 6.064, 23.309], [3.212, 5.123, 23.309], [0.495, 4.181, 23.309], [5.929, 8.887, 23.309], [3.212, 7.946, 23.309], [0.495, 7.005, 23.309], [5.929, 11.711, 23.309], [3.212, 10.769, 23.309], [0.495, 9.828, 23.309], [5.929, 14.534, 23.309], [3.212, 13.593, 23.309], [0.495, 12.652, 23.309]]}, "run_times": ["search of a film's placings with PET-MAD (132 atoms): 133 s on 16 vCPUs (AMD EPYC).", "r²SCAN+rVV10 relaxation of a slab, 5 runs (60 to 132 atoms): 37 to 464 s each on 16 vCPUs (AMD EPYC).", "r²SCAN+rVV10 levels of a slab (132 atoms): 271 s on 16 vCPUs (Intel Xeon)."]}